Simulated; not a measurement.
{"formula": "La3TiSb5", "space_group": "P6_3/mcm", "property": "phonon spectrum", "method": {"name": "harmonic phonons by finite displacements in r²SCAN+rVV10", "program": "The DFT code for the forces and phonopy 4.13 for the interpolation, with our own scripts for the force constants and sums", "known_error": "In our tests on crystals that r²SCAN makes metals without moments, the entropy at 298 K was typically 2% from the measured one and at worst 13% too low (13 crystals), the highest optical frequency at Γ, without any longitudinal shift, typically 4% and at worst 14% (14), and the zone's boundary wasn't tested."}, "notes": ["The force constants are from frozen waves at 4 distinct wavevectors, on a superlattice that is at least 12 Å across.", "The electrons are smeared by 0.15 eV, which weakens any anomaly that comes from the Fermi surface.", "The sums over the modes are given whether or not the crystal survives to each temperature, and leave out anharmonicity, thermal expansion and the electrons' part.", "The k-points can move a metal's low modes far: in our tests a denser mesh raised one by half in one metal, and made a large imaginary one real in another.", "An instability that the Fermi surface causes between the calculated wavevectors could be missed, as could a weak one to a uniform strain.", "The Debye temperature is that of a Debye spectrum with the same mean frequency, and can lie far from the usual one, which rests on the sound waves.", "The dispersion's lines are in the reciprocal axes of the conventional cell, and run from Γ up to the wave that doubles the primitive cell. A point with * is interpolated, which is least sure for the lowest branches, and can make a real mode imaginary.", "The values leave out spin–orbit coupling."], "values": {"has_imaginary_modes": false, "highest_frequency_cm-1": 224, "optical_frequencies_at_gamma_cm-1": [38, 71, 71, 72, 72, 74, 74, 79, 79, 80, 81, 85, 85, 86, 88, 99, 99, 105, 106, 106, 106, 106, 107, 108, 110, 117, 120, 120, 122, 122, 124, 125, 125, 131, 131, 134, 134, 136, 142, 147, 149, 150, 150, 150, 152, 152, 211, 211, 223, 223, 224], "frequencies_at_zone_boundary_cm-1": {"M": [37, 45, 45, 45, 55, 57, 65, 69, 70, 70, 72, 77, 85, 86, 89, 90, 90, 92, 94, 95, 100, 100, 109, 110, 110, 111, 112, 112, 113, 118, 118, 118, 119, 119, 125, 128, 130, 130, 130, 132, 137, 142, 145, 149, 150, 152, 152, 153, 154, 211, 211, 222, 223, 224], "A": [51, 51, 51, 51, 65, 65, 82, 82, 82, 82, 86, 86, 86, 86, 86, 86, 94, 94, 94, 94, 94, 94, 107, 107, 107, 107, 109, 109, 113, 113, 121, 121, 121, 121, 124, 124, 134, 134, 135, 135, 135, 135, 152, 152, 152, 152, 152, 152, 175, 175, 215, 215, 215, 215], "L": [57, 57, 60, 60, 61, 61, 74, 74, 79, 79, 84, 84, 86, 86, 87, 87, 91, 91, 100, 100, 103, 103, 106, 106, 108, 108, 112, 112, 115, 115, 119, 119, 121, 121, 129, 129, 130, 130, 131, 131, 133, 133, 150, 150, 153, 153, 154, 154, 178, 178, 212, 212, 214, 214]}, "dispersion_cm-1": {"(ζ, 0, 0)": {"ζ = 0": [0, 0, 0, 38, 71, 71, 72, 72, 74, 74, 79, 79, 80, 81, 85, 85, 86, 88, 99, 99, 105, 106, 106, 107, 107, 107, 108, 110, 117, 120, 120, 122, 122, 124, 125, 125, 131, 131, 134, 134, 136, 142, 147, 149, 150, 150, 150, 152, 152, 211, 211, 223, 223, 224], "ζ = 1/4*": [21, 23, 39, 46, 62, 62, 63, 69, 71, 72, 72, 80, 81, 85, 86, 91, 94, 94, 97, 99, 101, 102, 106, 107, 108, 109, 110, 112, 113, 118, 119, 120, 121, 122, 122, 124, 130, 133, 133, 134, 138, 142, 147, 148, 149, 150, 152, 153, 153, 211, 211, 223, 223, 224], "ζ = 1/2": [37, 45, 45, 45, 55, 57, 65, 69, 70, 70, 72, 77, 85, 86, 89, 90, 90, 92, 94, 95, 100, 100, 109, 110, 110, 111, 112, 112, 113, 118, 118, 118, 119, 119, 125, 128, 130, 130, 130, 132, 137, 142, 145, 149, 150, 152, 152, 153, 154, 211, 211, 222, 223, 224]}, "(ζ, ζ, 0)": {"ζ = 0": [0, 0, 0, 38, 71, 71, 72, 72, 74, 74, 79, 79, 80, 81, 85, 85, 86, 88, 99, 99, 105, 106, 106, 107, 107, 107, 108, 110, 117, 120, 120, 122, 122, 124, 125, 125, 131, 131, 134, 134, 136, 142, 147, 149, 150, 150, 150, 152, 152, 211, 211, 223, 223, 224], "ζ = 1/3*": [41, 47, 47, 51, 51, 51, 59, 59, 70, 79, 83, 83, 86, 86, 90, 90, 91, 91, 92, 92, 92, 101, 103, 105, 105, 109, 113, 114, 114, 114, 118, 118, 122, 126, 126, 126, 132, 132, 134, 134, 136, 139, 141, 149, 149, 153, 153, 154, 155, 211, 211, 222, 224, 224], "ζ = 1/2": [37, 45, 45, 45, 55, 57, 65, 69, 70, 70, 72, 77, 85, 86, 89, 90, 90, 92, 94, 95, 100, 100, 109, 110, 110, 111, 112, 112, 113, 118, 118, 118, 119, 119, 125, 128, 130, 130, 130, 132, 137, 142, 145, 149, 150, 152, 152, 153, 154, 211, 211, 222, 223, 224]}, "(0, 0, ζ)": {"ζ = 0": [0, 0, 0, 38, 71, 71, 72, 72, 74, 74, 79, 79, 80, 81, 85, 85, 86, 88, 99, 99, 105, 106, 106, 107, 107, 107, 108, 110, 117, 120, 120, 122, 122, 124, 125, 125, 131, 131, 134, 134, 136, 142, 147, 149, 150, 150, 150, 152, 152, 211, 211, 223, 223, 224], "ζ = 1/4*": [28, 28, 49, 53, 66, 66, 74, 74, 76, 77, 77, 83, 83, 83, 88, 89, 89, 96, 96, 100, 101, 101, 101, 104, 104, 112, 113, 115, 117, 117, 118, 118, 118, 124, 128, 128, 130, 130, 135, 135, 135, 137, 150, 151, 151, 151, 151, 152, 153, 208, 212, 212, 220, 220], "ζ = 1/2": [51, 51, 51, 51, 65, 65, 82, 82, 82, 82, 86, 86, 86, 86, 86, 86, 94, 94, 94, 94, 94, 94, 107, 107, 107, 107, 109, 109, 113, 113, 121, 121, 121, 121, 124, 124, 134, 134, 135, 135, 135, 135, 152, 152, 152, 152, 152, 152, 175, 175, 215, 215, 215, 215]}}, "density_of_states": {"bin_width_cm-1": 20, "percent_of_modes": [0, 1, 7, 11, 18, 22, 18, 13, 1, 1, 6, 2]}, "mean_frequency_cm-1": 116, "mean_frequency_by_element_cm-1": {"La": 102, "Ti": 186, "Sb": 109}, "debye_temperature_of_the_mean_frequency_K": 222, "widest_gap_cm-1": 0, "zero_point_energy_meV_per_atom": 21.5, "vibrational_free_energy_meV_per_atom": {"50 K": 21, "100 K": 15, "200 K": -12, "298 K": -50, "600 K": -210, "1000 K": -483}, "vibrational_entropy_J_per_K_mol_atoms": {"50 K": 6.0, "100 K": 17.0, "200 K": 32.2, "298 K": 41.7, "600 K": 58.9, "1000 K": 71.6}, "isochoric_heat_capacity_J_per_K_mol_atoms": {"50 K": 11.5, "100 K": 19.7, "200 K": 23.4, "298 K": 24.2, "600 K": 24.8, "1000 K": 24.9}, "isochoric_specific_heat_at_298_K_J_per_g_K": 0.203, "mean_on_site_force_constant_N_per_m": {"La": 95, "Ti": 104, "Sb": 94}, "rms_displacement_along_one_axis_at_298_K_Å": {"La": 0.09, "Ti": 0.089, "Sb": 0.088}, "rms_displacement_along_one_axis_at_0_K_Å": {"La": 0.037, "Ti": 0.047, "Sb": 0.038}, "rms_displacement_by_axis_at_298_K_Å": {"La": {"c": 0.085, "perpendicular to c": 0.092}, "Ti": {"c": 0.092, "perpendicular to c": 0.087}, "Sb": {"c": 0.088, "perpendicular to c": 0.088}}}, "measured": ["Measured: Debye temperature 223 K (calorimetric, relaxation calorimetry).", "Measured: heat capacity 224 J/(mol K) (single crystal, 300 K, relaxation calorimetry)."], "structure": {"cell": {"a": 9.566, "c": 6.278}, "sites": [["La", "6g", 0.3819, 0, 0.25], ["Ti", "2b", 0, 0, 0], ["Sb", "4d", "1/3", "2/3", 0], ["Sb", "6g", 0.7518, 0, 0.25]], "relaxed_in": "r²SCAN+rVV10", "starting_structure": "a calculated one from the Materials Project"}, "ground_state": {"method": "r²SCAN+rVV10", "program": "dft", "energy_above_hull_meV_per_atom": 0, "magnetic_order": "none"}, "notes_on_the_results": {"notes": ["The zone's boundary is listed only where a wave doubles the cell. The softest mode there has 56% of its kinetic energy on Sb and 37% on La, and moves the atoms mostly perpendicular to c.", "The spectrum has no gap wider than 6 cm⁻¹."]}, "run_times": {"this_property": ["r²SCAN+rVV10 single point, 32 runs: from 20 s (18 atoms, 288 k-points) to 8.6 min (36 atoms, 144 k-points) on 16 vCPUs, summing to 2.3 h.", "phonopy, phonon spectrum and thermal properties from given force constants (18 atoms): 3 s on 4 vCPUs (AMD EPYC).", "phonopy, phonon density of states from given force constants (18 atoms): 1 s on 4 vCPUs (AMD EPYC).", "phonopy, phonon dispersion from given force constants (18 atoms): 2 s on 4 vCPUs (AMD EPYC).", "Together these used 37 vCPU-hours."]}}